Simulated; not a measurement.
{"formula": "Ti6NbPd5", "space_group": "Immm", "property": "plasma frequency and Fermi velocity", "method": {"name": "r²SCAN", "program": "The DFT code and BoltzTraP2 26.3.1", "known_error": "In our tests on 28 metals, its plasma frequencies missed the measured ones by 13% in the median and were mostly too high, most of all in the magnets Fe and FeSn, at 1.7 and 2.6 times the measured."}, "notes": ["BoltzTraP2 interpolated the bands from 10537 irreducible k-points. The sums over the Fermi surface are at 300 K, without spin–orbit coupling. The plasma frequency is Drude's, unscreened. All electrons are taken to have one mean free path λ, which isn't calculated. Correlations that make electrons heavier are left out.", "These are the figures of the magnetic order that is given, and can change much with that order."], "caution": "Some of these results are doubtful; see the notes after them.", "values": {"plasma_frequency_eV": 2.58, "rms_fermi_velocity_1e5_m_per_s": 2.0, "resistivity_times_mean_free_path_1e-16_ohm_m2": 16.6, "lowest_plasma_frequency_eV": 2.3, "highest_plasma_frequency_eV": 2.77, "resistivity_times_mean_free_path_along_best_axis_1e-16_ohm_m2": 15.0, "resistivity_times_mean_free_path_along_worst_axis_1e-16_ohm_m2": 19.2}, "structure": {"cell": {"a": 4.476, "b": 6.291, "c": 13.488}, "sites": [["Ti", "4g", 0, 0.2521, 0], ["Ti", "8l", 0, 0.248, 0.3372], ["Nb", "2b", 0, 0.5, 0.5], ["Pd", "2c", 0.5, 0.5, 0], ["Pd", "4i", 0, 0, 0.1665], ["Pd", "4j", 0.5, 0, 0.3207]], "relaxed_in": "r²SCAN", "starting_structure": "a calculated one from the Alexandria database"}, "ground_state": {"method": "r²SCAN", "program": "dft", "energy_above_hull_meV_per_atom": 48, "magnetic_order": "antiferromagnetic", "kind_of_order_is_decided_in_this_method": false}, "notes_on_the_results": {"notes": ["The plasma frequency is 2.77 eV along a, 2.64 along b and 2.30 along c, with a root mean square of 2.58. On their own k-mesh, these sums have 1.01 states per eV and atom at the Fermi level.", "The resistivity times λ is 15.0 × 10⁻¹⁶ Ω m² along a, 16.2 along b and 19.2 along c, with a harmonic mean of 16.6.", "These figures aren't quite converged: between the two densest k-meshes that were used, the lowest, the middle and the highest plasma frequency differ by 0.05, 0.12 and 0.06 eV, and their root mean square by 3%.", "The remaining notes are on the crystal's structure and ground state.", "The magnetic order is undecided, since the lowest states are too close to rank with confidence. DFT often gives a metal weak moments that the real one lacks, so this one's may not be real."]}, "run_times": {"this_property": ["r²SCAN single point with band energies, 72 runs (24 atoms, 288 k-points, spin-polarised): from 90 s (bands at 160 k-points) to 6.0 min (bands at 271 k-points) on 16 vCPUs, summing to 4.3 h.", "BoltzTraP2, band interpolation and Boltzmann transport, 4 runs (24 atoms): from 6 s (36 bands, 69 irreducible k-points) to 12 s (38 bands, 1,171 irreducible k-points) on 4 vCPUs (AMD EPYC), summing to 32 s.", "BoltzTraP2, band interpolation and Boltzmann transport, 2 runs (24 atoms, 38 bands): 44 s (3,596 irreducible k-points) and 6.0 min (10,537 irreducible k-points) on 32 vCPUs.", "Together these used 73 vCPU-hours."]}}